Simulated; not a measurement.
{"formula": "Pa6NpN12", "space_group": "R-3", "property": "relaxed structure and formation energy", "method": {"name": "r²SCAN", "program": "dft", "known_error": "On compounds of Pa to Cm in our tests, with or without rVV10, it missed over 50 measured formation enthalpies by 0.07 to 0.08 eV per atom and 147 volumes by 2.2% on average."}, "notes": ["A learned potential took the relaxation's first steps, and DFT finished it. No distortion of lower symmetry was looked for, except any that an order of spins or orbitals brings, so the crystal may be unstable against one.", "The values with spin–orbit coupling rest on a further run, with no atom moved and the spins started along c. All the others leave it out. With Pa to Cm we haven't tested the coupling's effect on the formation energy against measurement, and it can differ much between functionals and between programs.", "The hull is built from a list of measured and predicted phases of these elements, in the same method. Most of those were relaxed by a learned potential and then loosely by DFT, which in a few left the potential's cell as it was.", "In our tests the cohesive energies of Th to Cm missed by up to 1 eV per atom.", "A label such as N1 counts that element's sites, in the structure's order.", "The formation energy is relative to tetragonal Pa, α-Np and N₂ molecules.", "Our list of phases has no other structure of this formula, so none was compared.", "Few compounds of Pa have been made, so a missing competing phase is likelier than usual.", "A partly filled 5f shell has several states in r²SCAN, and a calculation can end in one that is up to 0.1 eV per atom above the lowest, with another gap and another ranking of the magnetic orders.", "The moments on neptunium are the spins alone, without the orbital moment, which opposes the spin and is usually as large or larger. The real moments on neptunium, and their order, may be quite different, or they may vanish.", "Protactinium and neptunium have no stable isotopes, so this crystal is radioactive.", "With spin–orbit coupling a gap in r²SCAN is usually too narrow, so it needn't be nearer the real one than the gap without.", "r²SCAN can choose the wrong magnetic order, or give one to a crystal that really has none."], "caution": "Some of these results are doubtful; see the notes after them.", "structure": {"cell": {"a": 10.048, "c": 9.432}, "sites": [["Pa", "18f", 0.0477, 0.2558, 0.6558], ["Np", "3a", 0, 0, 0], ["N", "18f", 0.0329, 0.2252, 0.4005], ["N", "18f", 0.0401, 0.2075, 0.895]], "relaxed_in": "r²SCAN", "before_relaxation": {"source": "a calculated one from the Alexandria database", "space_group": "R-3", "cell": {"a": 10.07, "c": 9.45}, "sites": [["Pa", "18f", 0.0478, 0.2556, 0.6558], ["Np", "3a", 0, 0, 0], ["N", "18f", 0.0336, 0.2258, 0.4012], ["N", "18f", 0.0405, 0.208, 0.8956]]}}, "values": {"formation_energy_eV_per_atom": -1.915, "energy_above_hull_meV_per_atom": 0, "cohesive_energy_eV_per_atom": 7.18, "band_gap_eV": 1.71, "gap_is_direct": true, "least_direct_gap_eV": 1.71, "density_g_per_cm3": 10.82, "volume_Å3_per_atom": 14.47, "magnetic_order": "antiferromagnetic", "kind_of_order_is_decided_in_this_method": true, "net_moment_μB_per_formula_unit": 0.0, "formation_energy_with_spin_orbit_eV_per_atom": -1.954, "band_gap_with_spin_orbit_eV": 1.47, "dimensions_of_bonding": 3, "is_polar": false, "nearest_neighbours_Å": {"Np–N": 2.16, "Pa–N": 2.24}, "neighbours": {"Pa": "7 N at 2.24 to 2.53 Å, 1 Np at 3.67 Å and 7 Pa at 3.67 to 3.77 Å", "Np": "6 N at 2.16 Å and 6 Pa at 3.67 Å [NpN₆ octahedron, angles 79 to 101°]", "N1": "4 Pa at 2.24 to 2.42 Å", "N2": "1 Np at 2.16 Å and 3 Pa (1 at 2.30, 1 at 2.34 and 1 at 2.53 Å)"}, "lowest_mixture_of_other_formulas": [{"formula": "Pa7N12", "space_group": "R-3", "share_of_atoms": 0.857, "formation_energy_eV_per_atom": -1.9, "structure_is_by_analogy": true}, {"formula": "Np16N25", "space_group": "R3", "share_of_atoms": 0.135, "formation_energy_eV_per_atom": -1.52, "structure_is_by_analogy": true}, {"formula": "N2", "space_group": "Pa-3", "share_of_atoms": 0.008, "formation_energy_eV_per_atom": -0.016, "structure_is_from": "the Materials Project"}], "energy_above_that_mixture_meV_per_atom": -81}, "notes_on_the_results": {"notes": ["The lowest orders that were compared lie within 1 meV per magnetic atom of each other, so in this method the crystal would order only below about 10 K, if at all, unless other pairs of spins couple more strongly.", "Through its 7 N, Pa shares edges with 8 Pa and 1 Np, and corners with 2 Pa and 1 Np. Through its 6 N, Np shares edges with 6 Pa, and corners with 6 Pa.", "The relaxed crystal is itself among the listed phases, one from Alexandria.", "Its gap is called direct or indirect in the zone of the magnetic cell, which is twice as large as the crystal's primitive cell and folds its bands. r²SCAN puts the filled 5f levels of neptunium too high and the empty ones too low, so the real gap may be much wider than r²SCAN's.", "Its band edges weren't searched for again with spin–orbit coupling, so its gap with that may be too wide."]}, "run_times": {"relaxation_and_ground_state": ["The learned potential PET-OMat, first guess at the structure, which DFT may not use (19 atoms): 8 s on 4 vCPUs (AMD EPYC).", "r²SCAN single point, 4 runs (19 atoms): from 22 s (54 k-points, light settings) to 56 s (4×4×4 k-mesh, spin-polarised, light settings) on 4 vCPUs (Intel Xeon), summing to 2.9 min.", "r²SCAN single point, 9 runs (spin-polarised): from 13 s (38 atoms, 3×3×3 k-mesh, light settings) to 2.7 min (38 atoms, 32 k-points, light settings) on 16 vCPUs, summing to 12 min.", "r²SCAN relaxation (19 atoms, 54 k-points, spin-polarised, 8 steps): 88 s on 16 vCPUs (AMD EPYC).", "r²SCAN single point with band energies, 3 runs (38 atoms, spin-polarised): from 62 s (3×3×3 k-mesh, bands at 9 k-points) to 3.7 min (80 k-points, bands at 81 k-points) on 16 vCPUs, summing to 6.3 min.", "r²SCAN+SOC single point with band energies (38 atoms, 3×3×3 k-mesh, bands at 9 k-points): 11 min on 16 vCPUs (Intel Xeon).", "Together these used 8.4 vCPU-hours."]}}